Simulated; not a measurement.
{"step": "TaCp(CO)4* → Ta(cyclo[CCHCHCHCH])(CO)4* + H*", "abbreviations": {"Cp": "cyclopentadienyl, C5H5"}, "face": "Al₃Ta(110)", "about": "Part of a network of reactions for the thermal atomic layer deposition of Al3Ta on itself. The slab was cut from the crystal at rev-vdW-DF2's lattice (a = 3.846, c = 8.550 Å), and is 8.1 Å thick, with its lowest 57% of atoms held and Al outermost. In rev-vdW-DF2 it had the lowest surface energy of 23 endings of 9 low-index faces that aren't polar, each in its smallest cell, at chemical potentials midway between those of the film's equilibria with its two neighbouring solids. In rev-vdW-DF2's tests of this slab with Cl, CO and an adatom, a finer k-mesh than the energies' moved an energy of adsorption by up to 0.01 eV (0.7%), a wider cell (where the site was the same) by 0.01 eV (0.6%), and more held layers by 0.04 eV (2.3%), where the percentages are of those energies' mean size.", "method": "Plane-wave PAW DFT in our DFT code. rev-vdW-DF2 made the structures and vibrations, from starts that learned potentials proposed, and r²SCAN+rVV10, optB88-vdW and RPBE are single points on those structures. optB88-vdW is close kin to rev-vdW-DF2, so their agreement shows little, and RPBE has no dispersion, so it binds large fragments too weakly. A star marks what is adsorbed. Each fragment is alone in its cell on a clean face, where a film that grows is crowded and rough. Energies are electronic, with no zero-point energy unless they say so. The slab is Al88Ta24, with its lowest 64 atoms held, in a cell of 1.86 nm² by 27.5 Å, with a dipole correction. Its k-mesh is 2×2 shifted for structures and 3×3 shifted for energies, which are extrapolated from a Gaussian smearing of 0.2 eV. Each energy had a search for lower electronic states. rev-vdW-DF2's also tested for a magnet, and the other methods have spin only where it found one. Wavenumbers are with the slab held still, so by the reduced mass the stretch of a bond to one of its atoms is too low, by up to about half where that atom is much the lighter. Reactants and products are each at their lowest found, and apart, from runs that aren't among those timed here. For a metal complex that any cycle doses, a whole silane, H2, O2, O3 and N2O, that is only among the forms in which it lands from the gas. Free molecules and solids were relaxed in rev-vdW-DF2 too, in cells and meshes of their own, and each method has one cutoff for them and the slab. Atoms count as bonded within 1.22 times the sum of their covalent radii plus 0.1 Å, and hollows of different stacking aren't told apart.", "search": "The learned potential PET-MAD began 18 scans and 40 guesses with the bonds half made, and refined the lowest, which it also tried at 24 other places. Another learned potential climbed from 32 copies of the lowest tops. DFT tried 3 of the lowest paths, and a lower one may exist. Moves between sites and conformers are taken to be faster than the step. One calculator jumped between all these structures, which is the likely cause of any warning on its trajectory's energy.", "known_errors": ["Against 15 barriers of small molecules on Ru, Rh, Ir and NiAl, derived from measurements (three are those of functionals that match molecular beams, one of them RPBE), the mean absolute error was 0.41 eV (46% of the mean size) in rev-vdW-DF2, 0.50 (55%) in r²SCAN+rVV10, 0.35 (39%) in optB88-vdW and 0.16 (18%) in RPBE. On average rev-vdW-DF2 put the 7 from the gas 0.56 eV (77%) too low, the 5 splittings on the surface 0.29 eV (31%) too low and the 3 recombinations 0.28 eV (22%) too high. In rev-vdW-DF2, 29 differences between them of over 0.2 eV (0.87 on average) were 58% off, and 86% had the right sign. So rev-vdW-DF2 missed our pass mark (0.2 eV and 25%, with differences under 50% off and 85% right in sign). RPBE met it. Trends between faces are barely tested. No measured case had a halogen, a precursor or a large ligand, or was on Mo or a silicide.", "In all 26 whole reactions that were checked against tabulated enthalpies (of metal halides, carbonyls and RuO₄), all four methods put the way from the gaseous precursor to the film too far uphill, by a mean 1.6 to 1.9 eV a molecule (47% to 57% of the mean size). Their spread doesn't show this error, and how it's shared among the steps is unknown.", "A random 162 steps were searched again on PET-MAD alone, about three times as hard and from another seed. In rev-vdW-DF2 its top was over 0.1 eV lower (about 14% of a typical barrier) in 24, and that much higher in 11. Only 10 of the lower ones were converged saddles that lead to the products, and those were at most 0.5 eV lower.", "As a test of the program alone, VASP made r²SCAN+rVV10 single points on the same structures for 1099 steps of smaller fragments without spin. Its barriers differed from our DFT code's by a mean 0.004 eV (0.6% of their mean size), and by at most 0.03."], "outcome": "The top is a saddle that was converged on DFT's forces, with a negative curvature along its mode. DFT relaxations from its two sides gave the structures before and after it. Those could stop at 0.05 eV/Å, so either may be a shelf and no true minimum.", "top_above_the_reactants_eV": {"rev-vdW-DF2": 1.55, "r²SCAN+rVV10": 1.62, "optB88-vdW": 1.46, "RPBE": 1.0, "range": "0.62 eV, 44% of their mean size (0.16 eV without RPBE)"}, "top_above_the_free_molecule_eV": {"rev-vdW-DF2": 0.69, "r²SCAN+rVV10": 0.69, "optB88-vdW": 0.57, "RPBE": 2.12, "range": "1.55 eV, 152% of their mean size (0.12 eV without RPBE)", "signs": "agree"}, "reaction_energy_eV": {"rev-vdW-DF2": -0.25, "r²SCAN+rVV10": -0.26, "optB88-vdW": -0.28, "RPBE": -0.2, "range": "0.08 eV, 32% of their mean size (0.03 eV without RPBE)", "signs": "agree"}, "rates": {"about": "By transition-state theory, at kT/h over the highest in free energy of the top and the two sides, with no tunnelling, diffusion or count of equivalent paths. Where two fragments meet, a constant is per site, and is to be multiplied by both coverages. The adsorbate's atoms vibrate harmonically on a rigid slab, with imaginary modes and those under 50 cm⁻¹ raised to that, which understates the entropy of what is loosely bound.", "°C": [200, 300, 400], "forward": {"rev-vdW-DF2_zero_point_change_to_the_top_eV": -0.19, "rev-vdW-DF2_prefactor_over_the_top_at_300_°C_per_s": "3.1e+13", "log10_rate_constant_per_s": {"rev-vdW-DF2": [-1.0, 1.6, 3.4], "r²SCAN+rVV10": [-1.8, 1.0, 2.9], "optB88-vdW": [-0.1, 2.3, 4.1], "RPBE": [4.8, 6.4, 7.5], "range": [6.6, 5.4, 4.6], "range_without_RPBE": [1.7, 1.3, 1.2]}}, "backward": {"rev-vdW-DF2_zero_point_change_to_the_top_eV": -0.04, "rev-vdW-DF2_prefactor_over_the_top_at_300_°C_per_s": "1.5e+14", "log10_rate_constant_per_s": {"rev-vdW-DF2": [-4.7, -1.3, 1.1], "r²SCAN+rVV10": [-5.6, -2.0, 0.4], "optB88-vdW": [-4.1, -0.9, 1.4], "RPBE": [1.7, 4.0, 5.6], "range": [7.3, 6.0, 5.2], "range_without_RPBE": [1.5, 1.1, 1.0]}}, "from_the_gas": {"about": "Of an ideal gas that is trapped at every collision, and then either leaves or takes this step, on 15 sites a nm².", "collisions_per_site_and_s_at_10_Pa": [4300.0, 3900.0, 3600.0], "log10_chance_per_collision": {"rev-vdW-DF2": [-10.7, -9.6, -8.8], "r²SCAN+rVV10": [-10.6, -9.6, -8.8], "optB88-vdW": [-9.5, -8.6, -8.0], "RPBE": [-26.0, -22.2, -19.5], "range": [16.5, 13.6, 11.5], "range_without_RPBE": [1.2, 1.0, 0.8]}}}, "in_rev-vdW-DF2": {"apart": {"TaCp(CO)4*": "Ta to 2 Al and 1 Ta; C to 2 Al and 1 Ta; O to 2 Al", "Ta(cyclo[CCHCHCHCH])(CO)4*": "Ta to 4 Al and 1 Ta; C to 1 Al (×2); C to 2 Al; O to 1 Al (×2); C to 2 Al and 1 Ta", "H*": "H to 2 Al"}, "along_the_path": {"before": {"eV_against_the_top_on_the_structures_mesh": -1.07, "parting_C10–H11_Å": 1.09, "bonded": "Ta to 1 Al; C to 1 Al; O to 1 Al"}, "top": {"eV_against_the_top_on_the_structures_mesh": 0.0, "parting_C10–H11_Å": 1.4, "bonded": "Ta to 1 Al; C to 1 Al (×2); H to 2 Al; O to 1 Al"}, "after": {"eV_against_the_top_on_the_structures_mesh": -0.88, "parting_C10–H11_Å": 2.45, "bonded": "C to 1 Al; H to 2 Al; O to 1 Al"}}, "at_the_top": {"bonds_to_the_slab_Å": {"Ta1–Al(s)": [3.15], "C10–Al(s)": [2.09], "H11–Al(s)": [1.9, 1.98], "C14–Al(s)": [2.43], "O15–Al(s)": [1.95]}, "own_bonds_Å": {"Ta1–C2": 2.41, "Ta1–C4": 2.42, "C2–C4": 1.43, "Ta1–C6": 2.46, "C4–C6": 1.43, "Ta1–C8": 2.46, "C6–C8": 1.42, "Ta1–C10": 2.47, "C2–C10": 1.45, "C8–C10": 1.45, "C10–H11": 1.4, "Ta1–C12": 2.05, "C12–O13": 1.16, "Ta1–C14": 2.03, "C14–O15": 1.24, "Ta1–C16": 2.12, "C16–O17": 1.16, "Ta1–C18": 2.11, "C18–O19": 1.16}, "bader_charge_e": -1.68, "bader_charges_e": {"Ta1": 1.8, "C2": -0.16, "C4": -0.14, "C6": -0.13, "C8": -0.14, "C10": -0.61, "C12": 0.77, "O13": -1.1, "C14": 0.15, "O15": -1.3, "C16": 0.78, "O17": -1.13, "C18": 0.77, "O19": -1.13}, "work_function_eV": {"clean": 4.01, "with_it": 4.1}, "moment_of_the_cell_μB": 0.6, "largest_move_of_a_slab_atom_Å": 0.14, "wavenumbers_cm-1": "1145i 24 33 40 47 54 67 72 83 88 99 115 165 185 226 263 288 345 348 360 369 390 402 417 432 436 460 476 504 511 565 578 680 779 799 820 831 848 873 928 1015 1016 1048 1095 1166 1272 1324 1371 1388 1474 1878 1905 1969 3110 3115 3135 3147", "structure_Å": "Ta1 0.00 0.00 3.19; C2 2.39 -0.27 3.02; H3 2.99 0.55 2.62; C4 2.05 -0.47 4.39; H5 2.36 0.15 5.23; C6 1.27 -1.67 4.47; H7 0.86 -2.10 5.38; C8 1.14 -2.19 3.16; H9 0.60 -3.10 2.88; C10 1.83 -1.34 2.22; H11 2.78 -2.01 1.44; C12 -0.86 0.52 4.97; O13 -1.33 0.80 5.99; C14 -1.44 1.09 2.25; O15 -2.37 1.87 2.01; C16 -1.70 -1.27 3.10; O17 -2.72 -1.81 3.07; C18 0.52 2.04 3.14; O19 0.62 3.20 3.08; Al(s) -0.57 0.34 0.11; Al(s) 1.57 -1.31 0.14; Al(s) 3.74 -3.04 0.04; Al(s) -2.75 2.05 0.11"}}, "notes": ["Whatever has over nine atoms other than H is in a wider cell than the rest. Each energy is taken against its own cell's clean slab.", "In RPBE the reactant lies above the free molecule at this structure, so that method's rates here mean little."], "run_times": ["a search for a fragment's poses with the learned potential PET-MAD (131 atoms): 2,718 s on 16 vCPUs (Intel Xeon).", "a search for a step's saddles with the learned potential PET-MAD (131 atoms): 1,523 s on 16 vCPUs (Intel Xeon).", "rev-vdW-DF2 search for a saddle and its ends in our DFT code, with the learned potential PET-MAD choosing the steps, 2 runs (131 atoms): 1,150 to 4,893 s each on 16 vCPUs (AMD EPYC, Intel Xeon).", "rev-vdW-DF2 relaxation of a slab in our DFT code (112 atoms): 74 s on 16 vCPUs (AMD EPYC).", "rev-vdW-DF2 single point on a slab in our DFT code, with a search for lower electronic states, 2 runs (112 atoms): 42 to 577 s each on 16 vCPUs (AMD EPYC).", "r²SCAN+rVV10 single point on a slab in our DFT code, with a search for lower electronic states (112 atoms): 257 s on 16 vCPUs (AMD EPYC).", "optB88-vdW single point on a slab in our DFT code, with a search for lower electronic states (112 atoms): 103 s on 16 vCPUs (AMD EPYC).", "RPBE single point on a slab in our DFT code, with a search for lower electronic states (112 atoms): 89 s on 16 vCPUs (Intel Xeon).", "searches for saddles and their ends with a learned potential, and not DFT (131 atoms): 29 s on one shared H100.", "rev-vdW-DF2 single point on a slab in our DFT code, with a search for lower electronic states (131 atoms): 418 s on 32 vCPUs (AMD EPYC).", "r²SCAN+rVV10 single point on a slab in our DFT code, with a search for lower electronic states (131 atoms): 490 s on 32 vCPUs (Intel Xeon).", "optB88-vdW single point on a slab in our DFT code, with a search for lower electronic states (131 atoms): 732 s on 32 vCPUs (Intel Xeon).", "RPBE single point on a slab in our DFT code, with a search for lower electronic states (131 atoms): 197 s on 32 vCPUs (AMD EPYC).", "rev-vdW-DF2 force constants of an adsorbate by finite differences in our DFT code, 4 runs (131 atoms): 1,923 to 3,399 s each on 16 vCPUs (AMD EPYC, Intel Xeon)."]}